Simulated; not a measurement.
{"formula": "YAlGeO5", "space_group": "Pbam", "property": "surface energy and band edges", "of": {"face": "(1 0 0)", "termination": "2 O, with Ge at 0.10 Å, 2 O at 1.71 Å, Y at 1.82 Å and Al2O2 at 2.85 Å beneath it as cut"}, "method": {"name": "r²SCAN on a slab, with HSE06 for the band edges that are marked so", "program": "dft", "known_error": "In our tests on ten faces, ionisation energies were on average 0.4 eV off in HSE06 and 0.8 in r²SCAN, and up to 1.1 and 1.7 too low (MgO), and seven faces' affinities 0.3 and 0.4 eV off on average, and up to 0.9 and 1.2; the surface energy is untested."}, "notes": ["The band edges are the crystal's own, and leave out the face's states in the gap.", "The cut isn't flat, but goes round some atoms.", "The cut breaks 12.8 Y–O (2.37 to 2.48 Å), 8.6 Al–O (1.93 Å) and 8.6 Ge–O (1.91 Å) bonds per nm², for the two new faces together.", "The slab is bare and stoichiometric. A learned potential (PET-OMat) chose its cut and starting positions, from which r²SCAN relaxed it, with its middle held. A reconstruction may have been missed.", "The remaining notes are on the crystal's structure and ground state.", "The gap in r²SCAN is typically 20 to 30% too narrow, by our tests."], "caution": "Some of these results are doubtful; see the notes after them.", "values": {"surface_energy_J_per_m2": 2.06, "ionisation_energy_eV": 8.0, "electron_affinity_eV": 3.17, "ionisation_energy_hse06_eV": 8.78, "electron_affinity_hse06_eV": 2.83, "gap_at_face_eV": 3.58, "filled_surface_states_above_valence_top_eV": 0.67, "empty_surface_states_below_conduction_bottom_eV": 0.58, "tensile_surface_stress_averaged_over_directions_N_per_m": 0.5, "outer_atoms_move_out_from_slab_middle_A": {"O": -0.16}}, "structure": {"cell": {"a": 7.242, "b": 8.335, "c": 5.611}, "sites": [["Y", "4g", 0.1427, 0.3261, 0], ["Al", "4e", 0, 0, 0.2497], ["Ge", "4h", 0.1194, 0.6441, 0.5], ["O", "4f", 0, 0.5, 0.2861], ["O", "4g", 0.1614, 0.0534, 0], ["O", "4h", 0.1542, 0.0693, 0.5], ["O", "8i", 0.1058, 0.7875, 0.2545]], "relaxed_in": "r²SCAN", "starting_structure": "a calculated one from the Materials Project", "slab": {"atoms": 96, "thickness_A": 21.7, "surface_cell": {"a": 5.61, "b": 8.34, "gamma": 90.0}}}, "ground_state": {"method": "r²SCAN", "program": "dft", "energy_above_hull_meV_per_atom": 0, "magnetic_order": "none"}, "notes_on_the_results": {"notes": ["The face's states suggest that broken Ge–O bonds are left dangling, and a face that rebonds can have a far lower energy and other band edges.", "The surface stress isn't converged with thickness: a thinner slab gives 0.3 N/m.", "Another cut of this face gives 1.89 J/m²."]}, "run_times": {"this_property": ["The learned potential PET-OMat, first guess at the structure, which DFT may not use (32 atoms): 10 s on 4 vCPUs (AMD EPYC).", "The learned potential PET-OMat, screening and relaxations of candidate slabs, 3 runs (at most 128 atoms): from 4.0 min (1 face) to 12 min (14 faces) on 16 vCPUs, summing to 20 min.", "r²SCAN relaxation in a fixed cell (128 atoms, 4 k-points, cell with vacuum, 6 steps): 71 s on 16 vCPUs (AMD EPYC).", "r²SCAN single point, 2 runs: 23 s (32 atoms, 48 k-points) and 2.4 min (128 atoms, 6 k-points, cell with vacuum) on 4 vCPUs.", "r²SCAN relaxation in a fixed cell, 7 runs (cell with vacuum): from 20 s (64 atoms, 6 k-points, 7 steps) to 1.8 min (192 atoms, 4 k-points, 6 steps) on 16 vCPUs (AMD EPYC), summing to 5.6 min.", "r²SCAN single point, 10 runs (cell with vacuum): from 14 s (64 atoms, 6 k-points) to 90 s (192 atoms, 6 k-points) on 16 vCPUs (AMD EPYC), summing to 5.3 min.", "r²SCAN single point, 3 runs: from 18 s (32 atoms, 36 k-points) to 55 s (64 atoms, 6 k-points, cell with vacuum) on 4 vCPUs (AMD EPYC), summing to 94 s.", "r²SCAN single point with band energies, 4 runs (cell with vacuum): from 72 s (96 atoms, 12 k-points, bands at 29 k-points) to 3.7 min (192 atoms, 6 k-points, bands at 14 k-points) on 16 vCPUs (AMD EPYC), summing to 8.8 min.", "r²SCAN single point with band energies, 2 runs (32 atoms, bands at 1 k-point): 13 s (16 k-points) and 14 s (24 k-points) on 4 vCPUs (AMD EPYC).", "HSE06 single point with band energies (32 atoms, 16 k-points, bands at 1 k-point): 24 s on 16 vCPUs (AMD EPYC).", "HSE06 single point, 4 runs (cell with vacuum): from 69 s (64 atoms, 6 k-points) to 2.1 min (128 atoms, 2 k-points) on 16 vCPUs (AMD EPYC), summing to 6.7 min.", "Together these used 13 vCPU-hours.", "These runs were for 4 cuts of its faces together."]}}